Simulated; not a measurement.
{"title": "The binding of Ti–N pairs in Ir", "host": {"structure": "face-centred cubic", "space_group": "Fm-3m (225)", "sites_in_the_supercell": 108, "its_shortest_side_Å": 11.6}, "method": "Plane-wave PAW DFT in VASP 6.6.1, at 0 K and with no zero-point energy, in one periodic supercell of the ideal crystal. The learned potential PET-MAD proposed starts, and r²SCAN relaxed them. PBEsol and RPBE are single points on those structures, scaled to each one's own volume, and might themselves prefer others. All three share r²SCAN's corrections for a denser k-mesh and for elastic images. Relaxations were at a fixed lattice, at 420 eV on a 2×2×2 shifted mesh. The pairs' began shaken, and any symmetry that they nearly ended with was then made exact. The guests' values are from final single points at 500 eV, on a 4×4×4 shifted mesh, with Gaussian smearing of 0.2 eV extrapolated to none. The denser mesh is 6×6×6 shifted, with r²SCAN's density held, so VASP warns of its stress and forces, which aren't used. The potential relaxed 35 placings of the pair, and r²SCAN 3 of those: the nearest few, and the potential's lowest. So a lower form, or a bound one further apart, can have been missed. Sites are compared without the correction for images, with a replaced atom going to the bulk. Alone, Ti was first relaxed without spin, and then given a starting moment in the final point. No lone moment over 0.15 μB lasted, and the pairs ran without spin. A run with spin began with a few cycles of PBEsol+U, which aren't meant to converge, so that its moments started full. No value has a U.", "definitions": "A binding energy is the total energy of the two lone guests' cells, less that of the pair's cell and the perfect one, so it's positive where they attract. It's corrected for each cell's elastic energy with its periodic images, by point dipoles in an anisotropic continuum, from r²SCAN's stresses and stiffness in all three methods. Each guest is on the site that r²SCAN found lowest for it alone, of those listed as tried, and may shift in a pair. Only the lowest place of each sort is given, and another, such as a second kind of void, can lie within 0.03 eV. The host lacks only the atoms that the guests replace. No further vacancy, antisite or third guest takes part, and nothing precipitates, though any of those may lie far lower. Spins are collinear, with no spin–orbit coupling. A relaxation volume is that by which the free crystal would swell, and a moment is that in the atom's own sphere. A guest's neighbours are the host's atoms up to 0.35 Å beyond its nearest. A lone guest's offset of under 0.1 Å from its site may only be left from a shaken start.", "lab_check": "Pairs of a substitutional and an interstitial guest missed our mark against measurements. For O with Ti, V and Ta in Nb, r²SCAN binds too weakly by 0.19, 0.14 and 0.24 eV (27, 25 and 80%), so its mean error is 37% of their mean binding, where the mark was 30%. The signs and the order are right. Those measurements (Lauf and Altstetter, Acta Metall. 27, 1979) rest on a model of trapping in alloys of a few per cent. No other host, and no interstitial but O, was checked.", "known_errors": "The cell's size is probably the largest error. Going from 108 to 256 atoms moved r²SCAN's binding energy of the closest pair by 0.004 eV (2%) for Al–Al in Cu and 0.005 (10%) for Cu–Cu in Al, but by 0.08 (48%) for Ti–O in Al, whose greatest fell by 0.06 (60%). So one of under about 0.1 eV may be the cell's, even where the methods agree. Relaxing at the coarser settings can leave 0.02 eV, which is 20% of a weak binding of 0.1 eV. In five cases, denser meshes moved r²SCAN's by up to 0.024 eV (at most 14% of a case's largest), and the other two methods', with the shared correction, by up to 0.04 (at most 42%). In two, a higher cutoff with harder datasets moved them by up to 0.008 eV (5%). Those tests moved a lone guest's relaxation volume by up to 1.3 Å³ (20%). A harder search with the same potential, from another seed, found no lower pair in 6 of 6 cases. All these tests were in Al or Cu, but for one of the self-consistent mesh in Mo. Halving the smearing moves a binding energy by 0.005 eV on average (5% of a weak one), and by up to 0.025. No second code has repeated these values.", "host's_volume_per_atom_Å³": {"r²SCAN": 14.3, "PBEsol": 14.09, "RPBE": 14.69}, "lone_guests_in_r²SCAN": {"Ti": {"site": "in place of Ir", "neighbours_Å": "12 Ir at 2.71", "off_its_site_Å": 0.0, "Bader_charge": 1.58, "moment_μB": 0.0, "relaxation_volume_Å³": 0.2, "principal_elastic_dipoles_eV": [0.6, 0.6, 0.6]}, "N": {"site": "between the sites", "other_sites_tried_eV_above_it": {"off-centre in a vacancy of Ir": 0.85}, "neighbours_Å": "4 Ir at 1.91", "Bader_charge": -0.85, "relaxation_volume_Å³": 10.7, "principal_elastic_dipoles_eV": [25.2, 25.2, 25.2]}}, "pairs": [{"distance_Å": 1.87, "binding_energy_eV": {"r²SCAN": 0.346, "PBEsol": 0.34, "RPBE": 0.317}, "of_which_the_corrections_eV": {"for_images": -0.002, "to_the_densest_mesh": 0.027}, "r²SCAN": {"shared_neighbours": 0, "change_in_relaxation_volume_Å³": -0.7, "host's_largest_move_Å": 0.24, "Ti": {"neighbours_Å": "3 Ir at 2.59, 6 Ir at 2.74", "off_its_site_Å": 0.19, "Bader_charge": 1.64}, "N": {"neighbours_Å": "3 Ir at 1.90", "Bader_charge": -0.98}}}, {"distance_Å": 3.22, "binding_energy_eV": {"r²SCAN": -0.016, "PBEsol": -0.004, "RPBE": -0.004}, "of_which_the_corrections_eV": {"for_images": 0.003, "to_the_densest_mesh": 0.016}, "r²SCAN": {"shared_neighbours": 2, "change_in_relaxation_volume_Å³": 0.1, "host's_largest_move_Å": 0.24, "Ti": {"neighbours_Å": "3 Ir at 2.69, 2 Ir at 2.71, 2 Ir at 2.72, 1 Ir at 2.73, 2 Ir at 2.74, 2 Ir at 2.76", "off_its_site_Å": 0.03, "Bader_charge": 1.58}, "N": {"neighbours_Å": "1 Ir at 1.90, 3 Ir at 1.91", "Bader_charge": -0.86}}}, {"distance_Å": 4.22, "binding_energy_eV": {"r²SCAN": 0.053, "PBEsol": 0.058, "RPBE": 0.048}, "of_which_the_corrections_eV": {"for_images": 0.001, "to_the_densest_mesh": 0.011}, "r²SCAN": {"shared_neighbours": 1, "change_in_relaxation_volume_Å³": -0.1, "host's_largest_move_Å": 0.26, "Ti": {"neighbours_Å": "1 Ir at 2.56, 1 Ir at 2.68, 2 Ir at 2.69, 4 Ir at 2.71, 2 Ir at 2.72, 2 Ir at 2.77", "off_its_site_Å": 0.04, "Bader_charge": 1.58}, "N": {"neighbours_Å": "2 Ir at 1.90, 1 Ir at 1.91, 1 Ir at 1.92", "Bader_charge": -0.85}}}], "greatest_binding_energy_of_these_eV": {"r²SCAN": 0.346, "PBEsol": 0.34, "RPBE": 0.317}, "the_methods'_agreement": {"the_closest_form": "attracts in r²SCAN, PBEsol and RPBE", "each_method's_lowest_form": "attracts in r²SCAN, PBEsol and RPBE", "methods_that_prefer_another_form_than_r²SCAN's_by_over_0.02_eV": "none"}, "pairing_constant": {"about": "The number of pairs over the product of the lone guests' numbers, all three counted per host atom, in a dilute solution at equilibrium. It's summed over the listed forms that bind, each by its number of orientations, and has no vibrational or magnetic entropy, so it's good only to an order of magnitude at best. It's less sure where a lone guest rattles on its site, as F does in Cu, whose 24 orientations could as well count as one. The guests may not move fast enough to reach it.", "log10_at_100_°C": {"r²SCAN": 5.3, "PBEsol": 5.2, "RPBE": 4.9}, "log10_at_400_°C": {"r²SCAN": 3.2, "PBEsol": 3.2, "RPBE": 3.0}}, "atoms_near_r²SCAN's_lowest_pair_Å": "Ti 0.00 0.00 0.00; N 1.08 1.08 1.08; Ir -0.04 2.17 2.17; Ir 2.17 2.17 -0.04; Ir 2.17 -0.04 2.17; Ir -1.83 -1.83 0.11; Ir -1.83 0.11 -1.83; Ir 0.11 -1.83 -1.83; Ir -1.83 2.03 0.10; Ir -1.83 0.10 2.03; Ir 0.10 -1.83 2.03; Ir 0.10 2.03 -1.83; Ir 2.03 -1.83 0.10; Ir 2.03 0.10 -1.83; Ir 3.97 2.04 2.04; Ir 2.04 3.97 2.04; Ir 2.04 2.04 3.97; Ir 0.10 3.97 0.10; Ir 0.10 0.10 3.97; Ir 3.97 0.10 0.10", "run_times": ["a reference's energy against its size, by r²SCAN in VASP (1 atoms): 72 s on 32 vCPUs (AMD EPYC).", "a reference's energy against its size, by PBEsol in VASP (1 atoms): 39 s on 32 vCPUs (AMD EPYC).", "a reference's energy against its size, by RPBE in VASP (1 atoms): 39 s on 32 vCPUs (AMD EPYC).", "a relaxation by r²SCAN at the quick settings, in VASP, 10 runs (108 to 109 atoms): 676 to 2,858 s each on 32 vCPUs (AMD EPYC, Intel Xeon).", "the strained host, for its stiffness, by r²SCAN in VASP, 6 runs (1 atoms): 313 to 358 s each on 32 vCPUs (AMD EPYC, Intel Xeon).", "tests of the perfect cell for a distortion and a moment, by r²SCAN in VASP (108 atoms): 4,508 s on 32 vCPUs (AMD EPYC).", "a single point by r²SCAN at the final settings, and on a denser mesh with its density held, in VASP, 7 runs (108 to 109 atoms): 1,880 to 12,233 s each on 32 vCPUs (AMD EPYC, Intel Xeon).", "a search with the learned potential PET-MAD, 6 runs: 50 to 178 s each on 8 vCPUs (AMD EPYC).", "a single point by PBEsol at the final settings, in VASP, 6 runs (108 to 109 atoms): 328 to 2,273 s each on 32 vCPUs (AMD EPYC, Intel Xeon).", "a single point by RPBE at the final settings, in VASP, 6 runs (108 to 109 atoms): 547 to 3,548 s each on 32 vCPUs (AMD EPYC)."]}